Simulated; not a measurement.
{"formula": "Cs2LiCdF6", "space_group": "Fm-3m", "property": "band gap", "method": {"name": "HSE06, without phonons or spin–orbit coupling", "program": "The DFT code, with its own PAW data", "known_error": "We have no test on such magnets, and in our tests on 44 magnetic insulators of 3d metals HSE06 missed the measured gap by 0.7 eV on average."}, "notes": ["The remaining notes are on the crystal's structure and ground state.", "Without a U, r²SCAN can turn an insulating oxide or halide with moments into a metal.", "r²SCAN can give a metal moments that are too large, or that the real one lacks, and can choose the wrong order."], "caution": "The crystal's structure or ground state is in some doubt; see the notes after the results.", "structure": {"cell": {"a": 8.689}, "sites": [["Cs", "8c", 0.25, 0.25, 0.25], ["Li", "4a", 0, 0, 0], ["Cd", "4b", 0.5, 0.5, 0.5], ["F", "24e", 0.2501, 0, 0]], "relaxed_in": "r²SCAN", "starting_structure": "a calculated one from the Alexandria database"}, "values": {"band_gap_eV": 0.27, "gap_type": null, "least_direct_gap_eV": null, "sizes_of_the_largest_moments_within_atomic_spheres_μB": {"Cd": 0.18, "F": 0.15}}, "ground_state": {"method": "r²SCAN", "program": "dft", "energy_above_hull_meV_per_atom": 54, "band_gap_eV": 0.0, "magnetic_order": "ferromagnetic"}, "notes_on_the_results": {"notes": ["By itself the majority spin has a gap of 8.32 eV, and the minority spin one of 0.27.", "The band edges were sought over the whole zone, but the least direct gap wasn't.", "HSE06's state is the lowest that the DFT code found in a search among other orbitals, spin states and valences, in the ground state's cell and magnetic order.", "It lies 4.9 meV per atom below the state that HSE06 reaches without a search, which has no gap.", "Its orbitals appear to be complex ones, which carry currents even without spin–orbit coupling, since the DFT code gave up the symmetry between k and −k for them.", "Exact exchange can favour those in a structure that is held symmetric, whereas a distortion might favour real orbitals, with another gap.", "The search can miss a lower state, and doesn't try orders of the charges or orbitals that need a larger cell.", "The gap is from a k-mesh of 125 points, and changes by under 1% on one of 343.", "The remaining notes are on the crystal's structure and ground state.", "The Cd ions lie on a symmetry axis and, by a rough count from the net moment, may have their d level partly filled. Uniform strains that split it led to no clearly lower state, but no run started from a Jahn–Teller distortion that alternates from ion to ion. So r²SCAN could have missed a gap that needs such a distortion, or an order of the orbitals or charges."]}, "run_times": {"this_property": ["HSE06 single point (10 atoms, 5×5×5 k-mesh, spin-polarised): 2.9 min on 16 vCPUs (Intel Xeon).", "HSE06 search for a lower state of the electrons (10 atoms, 5×5×5 k-mesh, spin-polarised): 38 min on 16 vCPUs (Intel Xeon).", "HSE06 single point with a search for the band edges (10 atoms, 5×5×5 k-mesh, spin-polarised): 7.2 min on 16 vCPUs (Intel Xeon).", "HSE06 single point with a search for the band edges, on a denser k-mesh (10 atoms, 7×7×7 k-mesh, spin-polarised): 8.3 min on 16 vCPUs (Intel Xeon).", "Together these used 15 vCPU-hours."]}}